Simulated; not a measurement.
{"property": "adsorption energy", "adsorbate": "AcOH", "adsorbate_name": "acetic acid", "adsorbate_formula": "C2H4O2", "surface": "α-quartz SiO₂(10-10) with 7.6 vicinal silanols per nm²", "series": ["Adsorption of AcOH on hydroxylated SiO₂, changing its form and face"], "definition": "The energy of the slab with one adsorbate, less those of the relaxed clean slab and the free adsorbate, so that a negative one means binding. It has no zero-point, thermal or spin–orbit term.", "method": "Plane-wave PAW DFT, with a dipole correction and Gaussian smearing of 0.01 eV, extrapolated to none. r²SCAN+rVV10 relaxed the slabs at a cutoff of 570 eV with the Γ point. rev-vdW-DF2, RPBE-D3, HSE06-D3 and ωB97M-V are self-consistent single points on those structures, at 510 eV (570 for ωB97M-V). D3 is the dftd3 library's, with zero damping for RPBE and Becke–Johnson damping for HSE06. The free adsorbate is in a box, at Γ. The DFT code's cutoffs are the middle of a smooth edge, and its single points have its search for lower electronic states. The slab's runs have no spin, and that with the adsorbate was tested for a magnetic state.", "slab": "The slab was cut from the bulk crystal, with six planes of Si. Its lowest layers are held at the bulk's places, and their cut bonds are capped with OH. Its top was annealed with the learned potential PET-MAD-S 1.6, and r²SCAN+rVV10 then chose among several forms. Its cell has 30 Si, 70 O and 20 H, and one adsorbate on one side, which is 0.76 per nm².", "search": "The learned potential PET-MAD with D3 and another learned potential proposed poses from 240 starts and 48 further moves. DFT took a few steps in 10 trials, and went on to relax 4. The search was for the whole molecule, and didn't look for its reactions, whose products may lie much lower. Starts were put in contact, so a barrier may lie between the gas and a structure here.", "known_errors": "Against 14 measured energies of small molecules on hydroxylated silica, r²SCAN+rVV10 failed our check. It missed them by 0.51 eV on average (95% of their mean), mostly binding too strongly, and changes between like cases by 0.30 eV (326%). The other methods' errors in the energies were 83% in rev-vdW-DF2, 78% in RPBE-D3, 101% in HSE06-D3 and 93% in ωB97M-V. All but one of those cases set a powder against the best site of a small patch of glass, which has deep hollows and strained Si. They leave out additions across a Si–O bond, by a rule made after the first results. On quartz, the one crystal, r²SCAN+rVV10's error was 5%. In 76 adsorptions of molecules on silicon and, less often, its oxide and nitride, mostly weak ones, the mean differences from our values corrected to CCSD(T) were 8% (0.05 eV) for r²SCAN+rVV10, 10% for rev-vdW-DF2, 12% for ωB97M-V, 15% for RPBE-D3 and 17% for HSE06-D3. In 70 random cases, two searches that were at least as thorough as this one differed by over 0.05 eV in five (by up to 1.2 eV, or about 50%), and in a sixth only one of them found a minimum with the molecule whole. So a lower structure is missed in a few per cent or more. In 25 cases, 1.3 to 2 times the area moved the energy by 0.02 eV on average (1%), and 0.19 at most. In 27 cases on nine crystalline faces, a slab half as thick again moved it by 0.01 eV on average (1%) and 0.08 at most, but on rutile TiO₂(110) the thickness moved it by up to 0.3 eV (12%).", "adsorption_energy_eV": {"r²SCAN+rVV10": -0.82, "rev-vdW-DF2": -0.72, "RPBE-D3": -0.58, "HSE06-D3": -0.79, "ωB97M-V": -0.75}, "agreement": "The 5 functionals agree on the sign. They span 0.24 eV, or 29% of r²SCAN+rVV10's value.", "log10_of_the_desorption_rate_per_s": {"about": "Only an estimate, which takes the binding energy for the barrier. Its prefactor of 1e16 per second is assumed, and could be off by two or three powers of ten. Each 0.1 eV of error in the energy is about another, and r²SCAN+rVV10 mostly binds too strongly, so the true rate is probably higher, and may lie outside the range. A reaction may come first.", "150 °C": {"r²SCAN+rVV10": 6, "range_over_the_functionals": [6, 9]}, "300 °C": {"r²SCAN+rVV10": 9, "range_over_the_functionals": [9, 11]}}, "in_r²SCAN+rVV10": {"geometry": {"about": "A bond here is a distance within 0.4 Å of the sum of two covalent radii, or 0.3 Å with H.", "binding": "No atom of it is within bonding distance of the surface. It donates 1 hydrogen bond and accepts 2 hydrogen bonds.", "hydrogen_bonds_ang": [{"adsorbate O–H···O": 1.63}, {"surface O–H···O": 1.72}, {"surface O–H···O": 1.74}], "height_of_its_lowest_O_over_the_outermost_O_ang": 1.57, "its_most_changed_bonds_free_and_adsorbed_ang": {"O–H": [[0.968, 1.004]], "C–O": [[1.356, 1.343], [1.203, 1.215]], "C–C": [[1.496, 1.49]]}, "largest_move_in_the_slab_but_for_H_ang": {"O": 0.41}, "shortest_distance_to_its_periodic_images_ang": 8.0}, "parts_of_the_energy_eV": {"straining_the_slab": 0.38, "straining_the_adsorbate": 0.07, "joining_the_two_in_those_shapes": -1.27}, "rVV10's_term_within_the_whole_eV": -0.22, "bader_charges_e": {"net_on_the_adsorbate's_atoms": 0.01, "at_its_closest_bonds_before_and_after": {"adsorbate H (which had bonds to 1 O)": [0.59, 0.66], "surface O (which had bonds to 1 H and 1 Si)": [-1.49, -1.48], "adsorbate O (which had bonds to 1 C)": [-1.23, -1.24], "surface H (which had bonds to 1 O)": [0.64, 0.66]}}, "dipole_of_the_free_adsorbate_debye": 1.77, "shift_of_the_vacuum_level_on_adsorption_eV": -0.44, "other_relaxed_structures": [{"binding": "No atom of it is within bonding distance of the surface. It donates 1 hydrogen bond and accepts 1 hydrogen bond.", "energy_from_the_same_zero_eV": -0.76}], "structure": {"about": "In Å, from the slab's nearest atom, with z along the outward normal.", "cell_ang": [[11.121, 0.0, 0.0], [0.937, 11.766, 0.0], [0.0, 0.0, 30.0]], "adsorbate": ["C 3.02 2.66 2.67", "C 1.80 2.16 1.97", "O 0.76 2.77 1.86", "O 1.97 0.93 1.46", "H 3.22 2.02 3.53", "H 2.86 3.69 2.99", "H 3.88 2.60 2.00", "H 1.16 0.59 0.99"], "nearest_atoms_of_the_slab": ["O 0.00 0.00 0.00", "H -0.35 2.67 0.55", "H 3.24 0.41 0.39", "H -0.46 0.86 -0.18", "O -0.72 2.50 -0.34", "O 3.83 0.06 -0.31", "O 3.07 4.66 0.09", "Si 0.19 -0.92 -1.33", "O 3.99 2.57 -1.08", "O 1.22 -2.11 -0.96", "H 5.22 4.92 -0.02", "H 2.62 5.53 0.10", "H 6.67 3.15 0.05", "Si -0.07 3.42 -1.52", "O 0.77 0.00 -2.52", "O 1.53 3.18 -1.63", "Si 2.97 3.81 -1.29", "O 6.92 2.21 0.08", "H 4.43 -1.45 0.03", "Si 4.22 1.05 -1.55", "O -0.25 4.98 -1.14", "O 6.15 4.81 -0.28"]}}, "orbital_levels_from_the_vacuum_eV": {"about": "A thin slab's edges differ from a thick crystal's, and may be those of either face. An empty level within 1.2 eV of the vacuum is left out.", "r²SCAN+rVV10": {"clean_slab_over_the_whole_zone": {"highest_filled": -8.49, "lowest_empty": -2.05}, "free_adsorbate": {"highest_filled": -6.82}, "with_the_adsorbate_on_the_mesh": {"highest_filled": -7.57, "lowest_empty": -1.61, "shares_of_those_on_the_adsorbate": [0.9, 0.12]}}, "HSE06": {"clean_slab_over_the_whole_zone": {"highest_filled": -9.4, "lowest_empty": -1.85}, "free_adsorbate": {"highest_filled": -7.8}, "with_the_adsorbate_on_the_mesh": {"highest_filled": -8.5, "lowest_empty": -1.4, "shares_of_those_on_the_adsorbate": [0.89, 0.01]}}}, "runs_below": "They are those on the slab with its adsorbate, and any that ran out of memory. The references' had like inputs, and are left out with their warnings. The first steps were stopped after six on purpose, which the DFT code can call a failure.", "run_times": ["relaxations with a learned potential, and not DFT (128 atoms): 25 s on one shared H100.", "search for poses with the learned potential PET-MAD-S 1.6.0 and D3 (128 atoms): 2,084 s on 16 vCPUs (Intel Xeon).", "r²SCAN+rVV10 first steps from several poses in the DFT code, 3 runs (128 atoms): 201 to 695 s each on 8 vCPUs (AMD EPYC, Intel Xeon).", "r²SCAN+rVV10 relaxation, 4 runs (128 atoms): 56 to 252 s each on 8 vCPUs (Intel Xeon).", "r²SCAN+rVV10 single point, 2 runs (128 atoms): 120 to 350 s each on 8 vCPUs (Intel Xeon).", "rev-vdW-DF2 and RPBE single points (128 atoms): 29 s on 8 vCPUs (AMD EPYC).", "HSE06 single point (128 atoms): 344 s on 8 vCPUs (Intel Xeon).", "ωB97M-V single point (128 atoms): 1,437 s on 8 vCPUs (Intel Xeon)."]}